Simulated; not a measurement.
{"formula": "La2AgZn3Sn4", "space_group": "P-4m2", "property": "Mössbauer parameters", "of": {"nucleus": "119Sn"}, "method": {"name": "r²SCAN", "program": "dft", "known_error": "In our tests its isomer shifts missed 27 measured ones by 0.12 mm/s on average, and its splittings were typically a quarter off, and too large for tin(II)."}, "notes": ["The parameters are for atoms at rest. Velocities are for the γ ray of 23.87 keV. The splitting has the sign of eQVzz, for the excited level's tabulated quadrupole moment Q of −132 mb (Stone, IAEA, INDC(NDS)-0833, 2021). A site's number counts its element's sites in the structure's order.", "The isomer shift is against CaSnO₃ or SnO₂, from the density at the nucleus by a straight line that is fitted to the measured shifts of 27 sites. How well it ranks similar crystals hasn't been tested.", "Spin–orbit coupling is left out, which can move the gradients at and beside Sn. In our tests it moved some heavy elements' by next to nothing, and Bi's in Bi₂Se₃ by over half."], "values": {"sites": {"Sn1": {"isomer_shift_mm_per_s": 2.19, "quadrupole_splitting_mm_per_s": 1.29, "Vzz_1e21_V_per_m2": -15.5, "asymmetry": 0, "Vzz_axis": "along c"}, "Sn2": {"isomer_shift_mm_per_s": 2.18, "quadrupole_splitting_mm_per_s": 1.33, "Vzz_1e21_V_per_m2": -16.0, "asymmetry": 0, "Vzz_axis": "along c"}, "Sn3": {"isomer_shift_mm_per_s": 1.7, "quadrupole_splitting_mm_per_s": 0.45, "Vzz_1e21_V_per_m2": -5.33, "asymmetry": 0.26, "Vzz_axis": "at right angles to c"}}, "mean_isomer_shift_mm_per_s": 1.94}, "structure": {"cell": {"a": 4.664, "c": 10.951}, "sites": [["La", "2g", 0, 0.5, 0.2487], ["Ag", "1a", 0, 0, 0], ["Zn", "1b", 0.5, 0.5, 0], ["Zn", "2g", 0, 0.5, 0.6304], ["Sn", "1c", 0.5, 0.5, 0.5], ["Sn", "1d", 0, 0, 0.5], ["Sn", "2g", 0, 0.5, 0.8639]], "relaxed_in": "r²SCAN", "starting_structure": "a calculated one from the Alexandria database"}, "ground_state": {"method": "r²SCAN", "program": "dft", "energy_above_hull_meV_per_atom": 38, "magnetic_order": "none"}, "notes_on_the_results": {"notes": ["By Löwdin's projections, Sn1's valence shell holds 1.60 s and 3.19 p electrons, of which the p orbital along the axis of Vzz holds 1.23 electrons, and the two across it 0.98 each on average; Sn2's valence shell holds 1.60 s and 3.19 p electrons, of which the p orbital along the axis of Vzz holds 1.24 electrons, and the two across it 0.98 each on average; Sn3's valence shell holds 1.52 s and 3.59 p electrons, of which the p orbital along the axis of Vzz holds 1.20 electrons, and the two across it 1.19 each on average. These counts move charge from anions to cations, so they compare only between sites with like neighbours, and to about 0.03 electron. In our tests such counts followed large changes of a gradient, but not always those of about 10%. In a few test crystals an s electron was worth about +3.6 mm/s of shift, and a p electron −0.4."]}, "run_times": {"this_property": ["r²SCAN single point with electric field gradients (10 atoms, 1,620 k-points): 46 s on 16 vCPUs (Intel Xeon).", "r²SCAN single point with electric field gradients (10 atoms, 768 k-points): 33 s on 4 vCPUs (AMD EPYC).", "r²SCAN single point (10 atoms, 384 k-points): 22 s on 4 vCPUs (AMD EPYC).", "Together these used 16 vCPU-minutes."]}}